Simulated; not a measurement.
{"material": "amorphous Si₈₃B₁₁P₆ oxide", "family": "silicate glasses and oxynitrides", "design": {"base": "Si", "second": "B", "second_percent": 11, "third": "P", "third_percent": 6, "fourth": null, "fourth_percent": 0, "nitrogen": 0}, "nominal_atomic_percent": {"B": 3.7, "O": 66.39, "P": 2.02, "Si": 27.9}, "method": "One cell of this glass, which learned potentials quenched from the melt and DFT then relaxed. One cell's values scatter about the glass's. Springs kept the hot anions from pairing. So fast a quench leaves more disorder than a real glass has, and the composition may really crystallise or unmix. VASP then calculated the cells in r²SCAN+rVV10 at one k-point, without spin. A cell counts as relaxed if no force is over 0.15 eV/Å. A learned potential proposes how the ions follow a strain or a field, and directions in which it slides are pinned. That can leave one cell's modulus a fifth too high. The moduli are Voigt's averages, an upper bound. Neighbours are counted within 1.32 times the cation's usual distance to its three nearest anions, and their means are over the cations. The mean bond length averages each kind of bond's median. The formation energy is from the elements' crystals and molecules, whose runs had their own cutoff and k-meshes, with no correction. The electrons' responses are plain r²SCAN's. The spectrum is of independent electrons on a finer mesh, with the empty bands raised by HSE06's shift. Tauc's line is fitted where α is 30,000 to 200,000 per cm, and no gap is given where it ends well below the cells' lowest transitions. The index is at 633 nm, from ε∞ in a finite field, with that spectrum's dispersion.", "check_against_measurements": {"summary": "Against measurements on dense films and bulk glasses of oxides and oxynitrides, this method's mean error, and its root-mean-square error in a change, were: density 1% low and 5% (45 cases); Young's modulus 18% low and 21% (29 cases); index 1% high and 3% (34 cases); dielectric constant κ 3% low and 37% (76 cases); Tauc gap 13% low and 23% (31 cases, and 1 with no value). Over amorphous materials of all sorts, they were 1% high and 2% for 50 bond lengths, and 1% high and 13% for 53 coordination numbers. No formation energy or thermal conductivity was compared.", "properties": {"density": {"bar": "met", "least_change_taken_as_resolved": "12%"}, "Young's modulus": {"bar": "missed, with an error in a change of 21% (23% among films), against a bar of 11% and 64% for predicting no change", "least_change_taken_as_resolved": "26%"}, "refractive index": {"bar": "missed, with an error in a change of 4.1% among films, against a bar of 3.5% and 19% for predicting no change", "least_change_taken_as_resolved": "7%"}, "dielectric constant κ": {"bar": "missed, with an error in a change of 37% (45% among films), against a bar of 15% and 90% for predicting no change", "least_change_taken_as_resolved": "57%"}, "Tauc gap": {"bar": "missed, with an error in a change of 23%, against a bar of 9% and 39% for predicting no change", "least_change_taken_as_resolved": "26%"}, "mean bond length": {"bar": "missed, with an error in a change of 2.7% among films, against a bar of 2% and 22% for predicting no change", "least_change_taken_as_resolved": "4%"}, "mean coordination number": {"bar": "missed, with an error in a change of 13% (15% among films), against a bar of 10% and 69% for predicting no change", "least_change_taken_as_resolved": "17%"}}}, "atoms_in_the_cell": {"B": 4, "O": 67, "P": 2, "Si": 28}, "density_g_per_cm3": 2.146, "youngs_modulus_gpa": 53.17, "mean_coordination": 3.853, "mean_bond_length_angstrom": 1.595, "formation_energy_ev_per_atom": -2.884, "static_dielectric_constant": 3.687, "refractive_index": 1.454, "tauc_gap_ev": 8.349, "bulk_modulus_gpa": 34.455, "shear_modulus_gpa": 21.391, "electronic_dielectric_constant": 2.093, "hse06_gap_between_levels_at_gamma_ev": 6.868, "failures": [], "structure_from_the_learned_potential": {"cubic_cell_side_angstrom": 11.487, "positions_angstrom": {"B": [[6.627, 1.029, 5.7], [0.687, 7.525, 10.434], [2.203, 5.848, 2.9], [5.363, 8.836, 3.532]], "O": [[4.291, 8.025, 9.263], [6.145, 5.974, 9.56], [0.3, 5.867, 4.988], [5.659, 3.449, 2.348], [3.455, 2.766, 4.485], [7.67, 0.847, 10.048], [2.298, 4.559, 5.95], [1.734, 4.78, 2.544], [4.486, 1.198, 2.584], [1.08, 10.945, 0.877], [1.273, 10.848, 5.988], [5.758, 7.142, 7.279], [8.683, 10.819, 0.29], [2.766, 6.963, 3.267], [1.714, 7.531, 9.525], [6.023, 6.032, 2.808], [5.558, 1.544, 5.067], [2.529, 9.538, 7.953], [9.821, 9.345, 7.01], [7.346, 3.502, 10.449], [0.142, 10.643, 8.337], [0.046, 4.556, 7.309], [5.825, 1.772, 0.304], [4.52, 3.597, 6.849], [4.972, 3.656, 9.548], [6.88, 6.069, 5.354], [10.354, 4.577, 0.738], [5.754, 5.022, 0.356], [0.069, 6.386, 10.787], [9.891, 3.308, 2.978], [8.957, 9.759, 4.471], [1.27, 4.052, 11.267], [7.56, 8.323, 6.183], [9.367, 3.001, 7.706], [9.261, 2.041, 5.221], [0.223, 2.204, 8.538], [3.388, 0.09, 4.65], [7.218, 1.7, 6.739], [7.158, 11.333, 5.288], [1.108, 1.99, 1.498], [9.789, 7.441, 5.16], [10.566, 4.229, 9.717], [8.4, 1.862, 0.825], [6.492, 9.568, 3.436], [9.531, 0.427, 7.247], [5.194, 7.83, 4.454], [0.131, 3.222, 5.056], [2.69, 9.726, 10.589], [8.182, 6.227, 7.524], [10.432, 0.524, 1.906], [0.325, 8.701, 11.067], [1.017, 0.218, 3.454], [4.484, 5.21, 4.74], [6.928, 9.882, 10.154], [3.839, 5.642, 8.339], [9.285, 10.502, 9.421], [10.005, 5.982, 2.94], [2.069, 9.37, 3.996], [2.583, 3.272, 8.561], [1.958, 1.665, 10.526], [2.099, 8.616, 1.427], [3.493, 2.9, 0.803], [7.978, 4.686, 1.789], [2.28, 0.667, 8.088], [4.335, 9.083, 2.672], [8.017, 0.07, 2.755], [9.47, 4.714, 5.117]], "P": [[8.038, 10.799, 10.328], [7.187, 6.873, 6.685]], "Si": [[7.647, 10.559, 3.961], [11.348, 4.809, 10.999], [1.767, 1.937, 8.947], [2.831, 8.712, 9.318], [4.846, 2.332, 1.478], [10.057, 3.276, 4.582], [3.727, 4.002, 5.485], [6.09, 4.549, 10.329], [1.964, 2.687, 0.316], [2.82, 8.544, 2.844], [1.57, 10.79, 7.579], [9.075, 8.744, 5.723], [10.057, 10.605, 7.99], [3.974, 4.022, 8.323], [10.231, 6.048, 4.549], [0.548, 0.552, 1.94], [4.227, 1.382, 4.176], [5.608, 6.274, 4.345], [6.383, 4.804, 1.828], [8.84, 1.794, 6.78], [7.291, 2.03, 11.132], [1.923, 10.896, 4.517], [1.539, 9.56, 0.238], [10.782, 3.522, 8.301], [8.904, 0.46, 1.469], [0.713, 4.54, 5.835], [5.011, 6.717, 8.667], [9.559, 4.646, 2.103]]}}, "structure_relaxed_by_dft": {"cubic_cell_side_angstrom": 11.497, "positions_angstrom": {"B": [[6.639, 1.035, 5.711], [0.686, 7.537, 10.457], [2.209, 5.852, 2.918], [5.368, 8.851, 3.557]], "O": [[4.285, 8.033, 9.248], [6.141, 5.982, 9.561], [0.306, 5.868, 4.991], [5.676, 3.445, 2.347], [3.469, 2.773, 4.481], [7.666, 0.843, 10.053], [2.306, 4.558, 5.953], [1.759, 4.77, 2.578], [4.493, 1.197, 2.587], [1.106, 10.96, 0.894], [1.249, 10.868, 5.992], [5.767, 7.134, 7.277], [8.666, 10.835, 0.283], [2.748, 6.981, 3.278], [1.711, 7.542, 9.54], [6.042, 6.024, 2.816], [5.552, 1.513, 5.076], [2.511, 9.537, 7.941], [9.812, 9.358, 7.018], [7.353, 3.503, 10.446], [0.132, 10.647, 8.348], [0.055, 4.553, 7.315], [5.828, 1.78, 0.3], [4.534, 3.597, 6.851], [4.974, 3.661, 9.555], [6.894, 6.06, 5.365], [10.38, 4.566, 0.746], [5.769, 5.021, 0.353], [0.073, 6.397, 10.818], [9.897, 3.3, 2.982], [8.967, 9.754, 4.468], [1.284, 4.069, 11.283], [7.567, 8.311, 6.18], [9.382, 3.008, 7.721], [9.284, 2.038, 5.236], [0.224, 2.207, 8.555], [3.362, 0.098, 4.648], [7.226, 1.725, 6.744], [7.202, 11.363, 5.296], [1.11, 1.999, 1.496], [9.801, 7.439, 5.169], [10.589, 4.244, 9.728], [8.399, 1.868, 0.82], [6.492, 9.592, 3.472], [9.532, 0.432, 7.263], [5.214, 7.825, 4.461], [0.142, 3.223, 5.057], [2.685, 9.746, 10.577], [8.189, 6.233, 7.536], [10.44, 0.524, 1.868], [0.328, 8.72, 11.087], [0.987, 0.238, 3.462], [4.491, 5.219, 4.75], [6.932, 9.885, 10.149], [3.84, 5.642, 8.333], [9.282, 10.519, 9.431], [10.007, 5.974, 2.947], [2.037, 9.395, 3.98], [2.59, 3.266, 8.557], [1.964, 1.677, 10.538], [2.132, 8.624, 1.408], [3.5, 2.909, 0.808], [7.992, 4.678, 1.776], [2.272, 0.658, 8.1], [4.325, 9.105, 2.714], [8.034, 0.07, 2.757], [9.492, 4.709, 5.126]], "P": [[8.035, 10.807, 10.332], [7.196, 6.868, 6.689]], "Si": [[7.662, 10.575, 3.969], [11.367, 4.822, 11.015], [1.77, 1.937, 8.955], [2.824, 8.723, 9.311], [4.85, 2.331, 1.481], [10.076, 3.269, 4.587], [3.737, 4.005, 5.489], [6.096, 4.555, 10.331], [1.97, 2.699, 0.319], [2.81, 8.56, 2.847], [1.555, 10.797, 7.582], [9.083, 8.746, 5.726], [10.055, 10.616, 8.001], [3.979, 4.02, 8.324], [10.244, 6.048, 4.554], [0.544, 0.563, 1.937], [4.225, 1.377, 4.18], [5.624, 6.272, 4.351], [6.398, 4.802, 1.826], [8.849, 1.803, 6.793], [7.293, 2.032, 11.132], [1.896, 10.919, 4.517], [1.55, 9.578, 0.236], [10.797, 3.529, 8.315], [8.904, 0.465, 1.462], [0.722, 4.541, 5.84], [5.008, 6.721, 8.663], [9.57, 4.637, 2.101]]}}, "run_times": ["melt and quench on the learned potential PET-MAD-S 1.6 (with VASP's single points, to correct its pressure), 6 runs (99 to 101 atoms): 5,844 to 6,257 s each on 4 vCPUs (AMD EPYC).", "r²SCAN+rVV10 relaxation in VASP, 6 runs (99 to 101 atoms): 256 to 449 s each on 16 vCPUs (AMD EPYC, Intel Xeon).", "r²SCAN response to a field in VASP, 4 runs (101 atoms): 1,141 to 1,500 s each on 16 vCPUs (AMD EPYC).", "r²SCAN response to a field in VASP (again, by damped steps, as the Born charges had missed their sum rule), 4 runs (101 atoms): 1,635 to 6,143 s each on 16 vCPUs (AMD EPYC).", "r²SCAN+rVV10 force constants in VASP, 4 runs (101 atoms): 391 to 1,059 s each on 16 vCPUs (AMD EPYC, Intel Xeon).", "r²SCAN+rVV10 elastic constants in VASP, 6 runs (99 to 101 atoms): 645 to 1,046 s each on 16 vCPUs (AMD EPYC, Intel Xeon).", "HSE06 levels in VASP, 4 runs (101 atoms): 145 to 308 s each on 16 vCPUs (AMD EPYC, Intel Xeon).", "r²SCAN optical spectrum in VASP, 4 runs (101 atoms): 370 to 1,169 s each on 16 vCPUs (AMD EPYC, Intel Xeon)."]}